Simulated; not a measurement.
{"formula": "Bi3(TeO6)(BO3)", "space_group": "P6_3", "property": "the gap and the moments in a hybrid functional", "method": {"name": "a hybrid functional, starting from the crystal as relaxed in r²SCAN", "program": "dft", "settings": {"hybrid": "B3LYP"}, "run_in": "B3LYP", "as_run": ["The DFT code calculated the crystal as relaxed in r²SCAN, with no atom moved, in B3LYP, which has 20% exact exchange at every range, with parameters fitted to molecules."], "in_general": "Bands and any moments are made self-consistent in the hybrid from the ground state's magnetic order, with atoms held and without spin–orbit coupling. The less a crystal screens, the more exact exchange it needs. In our tests against 125 nonmagnetic solids' measured gaps, HSE06 was mostly nearer where PBE0 gave under 5 eV, which averaged 0.5 too wide. PBE0 was nearer above. Beyond 6.5 eV both fell short. The DFT code gives the levels and the moments, and our own scripts find the band edges among them.", "caveats": ["Spin–orbit coupling, which is left out, may narrow this gap. In our tests on 266 insulators with bismuth, pooled over methods from PBE and r²SCAN to hybrids and G₀W₀, it took 0.45 eV off the gap in the median, and up to 1.7."]}, "notes": ["The DFT code calculated the crystal as relaxed in r²SCAN, with no atom moved, in B3LYP, which has 20% exact exchange at every range, with parameters fitted to molecules."], "structure": {"cell": {"a": 8.798, "c": 5.87}, "sites": [["Bi", "6c", 0.0491, 0.3466, 0], ["B", "2a", 0, 0, 0.1851], ["Te", "2b", "1/3", "2/3", 0.5275], ["O", "6c", 0.079, 0.1799, 0.6798], ["O", "6c", 0.1249, 0.5842, 0.7161], ["O", "6c", 0.2141, 0.7538, 0.3395]], "relaxed_in": "r²SCAN", "starting_structure": "a measured one from the Crystallography Open Database"}, "values": {"band_gap_by_B3LYP_in_eV": 4.46}, "notes_on_the_results": {"notes": ["Band gap (B3LYP): 4.46 eV, indirect, from a point near k = (0, 0, 0.16) to Γ. At their nearest, the two edges' k-points lie 0.17 Å⁻¹ apart. The least direct gap is 4.56 eV, at a point near k = (0, 0, 0.1). Spin–orbit coupling, which is left out, may narrow this gap. In our tests on 266 insulators with bismuth, pooled over methods from PBE and r²SCAN to hybrids and G₀W₀, it took 0.45 eV off the gap in the median, and up to 1.7. r²SCAN's own gap is 3.33 eV, and its least direct gap is 3.43 eV. Here k is in the reciprocal axes of the conventional cell."]}, "run_times": {"this_calculation": ["B3LYP single point with band energies (28 atoms, 36 k-points, bands at 6 k-points): 96 s on 16 vCPUs (AMD EPYC)."]}}